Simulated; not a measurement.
{"formula": "Cs4SnGe3Cl12", "space_group": "Im-3m", "property": "effective masses", "method": {"name": "r²SCAN+rVV10 without spin–orbit coupling or phonons, as the bare bands' conductivity masses, averaged over each edge's carriers at 300 K", "program": "The DFT code and BoltzTraP2 26.3.1", "known_error": "In our tests against HSE06 with spin–orbit coupling, r²SCAN's mean masses were 8% off for the electrons of 12 semiconductors and 13% off for the holes of nine, which were mostly too light."}, "notes": ["The distance to the next band is the least at one k-point, among the states within 0.1 eV of the edge.", "Spin–orbit coupling on its heavy atoms can change the masses markedly.", "The calculated cell is nearly 4 copies of a smaller one. That folds the bands, so the next band can be the same one, brought from another wavevector.", "The remaining notes are on the crystal's structure and ground state.", "With spin–orbit coupling a gap in r²SCAN+rVV10 is usually too narrow, so it needn't be nearer the real one than the gap without."], "caution": "The crystal's structure or ground state is in some doubt; see the notes after the results.", "structure": {"cell": {"a": 10.613}, "sites": [["Cs", "8c", 0.25, 0.25, 0.25], ["Sn", "2a", 0, 0, 0], ["Ge", "6b", 0, 0.5, 0.5], ["Cl", "12d", 0.25, 0, 0.5], ["Cl", "12e", 0.2571, 0, 0]], "relaxed_in": "r²SCAN+rVV10", "starting_structure": "a calculated one from the Alexandria database"}, "values": {"electron_mass_mₑ": 0.31, "electron_density_of_states_mass_mₑ": 0.93, "effective_density_of_conduction_states_at_300_K_per_cm3": 2.3e+19, "distance_to_the_next_conduction_band_eV": 0.0, "hole_mass_mₑ": 0.088, "hole_density_of_states_mass_mₑ": 0.081, "effective_density_of_valence_states_at_300_K_per_cm3": 5.8e+17, "distance_to_the_next_valence_band_eV": 2.23}, "ground_state": {"method": "r²SCAN+rVV10", "program": "dft", "energy_above_hull_meV_per_atom": 41, "magnetic_order": "none"}, "notes_on_the_results": {"notes": ["Three bands meet at the conduction bottom, to within 5 meV.", "The remaining notes are on the crystal's structure and ground state.", "At its size, the gap in r²SCAN+rVV10 is typically 20 to 40% too narrow, by our tests, and can be under half the real one."]}, "run_times": {"this_property": ["r²SCAN+rVV10 single point with band energies, 6 runs (20 atoms, 32 k-points): from 9 s (bands at 10 k-points) to 2.2 min (bands at 320 k-points) on 16 vCPUs, summing to 5.1 min.", "r²SCAN+rVV10 single point with band energies (20 atoms, 32 k-points, bands at 1 k-point): 18 s on 4 vCPUs (Intel Xeon).", "BoltzTraP2, band interpolation and Boltzmann transport (20 atoms, 4 bands, 419 irreducible k-points): 7 s on 4 vCPUs (AMD EPYC).", "Together these used 84 vCPU-minutes."]}}